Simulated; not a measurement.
{"formula": "CsIn3F10", "space_group": "Pmma", "property": "phonon spectrum", "method": {"name": "harmonic phonons by finite displacements in r²SCAN", "program": "Our DFT code for the forces and phonopy 4.13 for the interpolation, with our own scripts for the force constants and sums", "known_error": "In our tests of r²SCAN, 11 of 136 crystals with a measured structure had an imaginary mode, and in 7 crystals whose lowest mode was at 20i to 73i cm⁻¹, VASP's lay within 9 cm⁻¹ of it."}, "notes": ["The LO–TO splitting is from Born charges and ε∞ found by perturbation theory in our DFT code with r²SCAN.", "The optical frequencies at Γ are without the shift of the longitudinal modes.", "The zone's boundary is listed only where a wave doubles the cell.", "A negative frequency is an imaginary one.", "Wavevectors q are in the reciprocal axes of the conventional cell.", "The remaining notes are on the crystal's structure and ground state.", "The gap of a halide in r²SCAN is typically 25 to 35% too narrow, by our tests."], "caution": "Some of these results are doubtful; see the notes after them.", "values": {"has_imaginary_modes": null, "highest_frequency_cm-1": 595, "optical_frequencies_at_gamma_cm-1": [10, 37, 42, 47, 54, 61, 61, 63, 72, 72, 78, 81, 83, 92, 97, 102, 110, 111, 112, 112, 121, 126, 128, 128, 139, 142, 146, 146, 150, 154, 156, 157, 160, 164, 181, 184, 184, 193, 195, 204, 215, 226, 234, 236, 249, 251, 252, 257, 266, 269, 276, 277, 280, 297, 298, 298, 299, 304, 313, 332, 340, 357, 386, 397, 449, 456, 458, 459, 462, 472, 476, 482, 483, 493, 513, 515, 532, 541, 561, 565, 582], "highest_longitudinal_frequency_at_gamma_cm-1": 591, "frequencies_at_zone_boundary_cm-1": {"q = (0, 1/2, 0)": [-8, 31, 36, 43, 48, 49, 50, 53, 61, 67, 67, 74, 76, 81, 95, 100, 102, 106, 107, 109, 110, 119, 121, 123, 128, 129, 134, 137, 140, 144, 146, 147, 162, 163, 164, 165, 175, 180, 182, 187, 190, 193, 200, 214, 223, 224, 225, 228, 234, 238, 259, 264, 266, 276, 290, 298, 301, 305, 316, 319, 324, 325, 328, 330, 365, 419, 421, 424, 425, 450, 454, 456, 466, 478, 491, 494, 495, 514, 515, 540, 542, 572, 586, 593], "q = (0, 0, 1/2)": [30, 37, 38, 38, 39, 45, 48, 63, 65, 70, 76, 77, 81, 84, 88, 91, 107, 107, 110, 113, 113, 113, 121, 121, 128, 132, 136, 136, 139, 142, 147, 148, 148, 156, 158, 163, 165, 170, 180, 183, 192, 196, 196, 199, 217, 225, 232, 237, 238, 238, 257, 258, 268, 274, 296, 297, 298, 306, 308, 321, 324, 329, 338, 341, 343, 386, 417, 421, 421, 456, 469, 472, 478, 493, 504, 509, 515, 515, 519, 539, 544, 556, 563, 573], "q = (1/2, 0, 0)": [31, 31, 37, 37, 45, 45, 58, 58, 65, 65, 72, 72, 80, 80, 81, 81, 98, 98, 102, 102, 105, 105, 113, 113, 131, 131, 143, 143, 146, 146, 151, 151, 159, 159, 160, 160, 184, 184, 186, 186, 206, 206, 222, 222, 226, 226, 243, 243, 249, 249, 256, 256, 273, 273, 275, 275, 290, 290, 298, 298, 304, 304, 337, 337, 373, 373, 433, 433, 459, 459, 460, 460, 474, 474, 477, 477, 483, 483, 559, 559, 563, 563, 578, 578], "q = (1/2, 1/2, 0)": [35, 35, 47, 47, 58, 58, 62, 62, 64, 64, 78, 78, 79, 79, 90, 90, 98, 98, 110, 110, 116, 116, 117, 117, 133, 133, 140, 140, 145, 145, 160, 160, 164, 164, 165, 165, 172, 172, 196, 196, 198, 198, 215, 215, 215, 215, 232, 232, 244, 244, 254, 254, 254, 254, 288, 288, 288, 288, 319, 319, 322, 322, 329, 329, 389, 389, 423, 423, 441, 441, 453, 453, 459, 459, 488, 488, 494, 494, 545, 545, 566, 566, 593, 593], "q = (1/2, 1/2, 1/2)": [38, 38, 50, 50, 57, 57, 64, 64, 78, 78, 78, 78, 84, 84, 94, 94, 102, 102, 103, 103, 114, 114, 121, 121, 127, 127, 137, 137, 156, 156, 160, 160, 168, 168, 172, 172, 177, 177, 192, 192, 207, 207, 207, 207, 212, 212, 234, 234, 238, 238, 247, 247, 253, 253, 263, 263, 279, 279, 318, 318, 350, 350, 357, 357, 373, 373, 399, 399, 445, 445, 459, 459, 470, 470, 482, 482, 492, 492, 563, 563, 564, 564, 578, 578], "q = (1/2, 0, 1/2)": [38, 38, 45, 45, 58, 58, 64, 64, 68, 68, 84, 84, 90, 90, 94, 94, 103, 103, 107, 107, 114, 114, 116, 116, 125, 125, 140, 140, 145, 145, 145, 145, 158, 158, 168, 168, 176, 176, 177, 177, 198, 198, 221, 221, 223, 223, 228, 228, 234, 234, 250, 250, 259, 259, 280, 280, 303, 303, 313, 313, 326, 326, 339, 339, 358, 358, 437, 437, 446, 446, 451, 451, 474, 474, 482, 482, 507, 507, 560, 560, 562, 562, 569, 569], "q = (0, 1/2, 1/2)": [38, 38, 42, 43, 51, 54, 57, 63, 66, 67, 71, 76, 80, 86, 92, 95, 98, 101, 103, 105, 111, 111, 118, 128, 129, 131, 140, 140, 144, 148, 148, 159, 162, 164, 170, 171, 175, 180, 187, 194, 195, 196, 203, 208, 209, 218, 218, 224, 242, 248, 249, 256, 259, 261, 266, 280, 293, 303, 304, 328, 336, 344, 361, 366, 380, 381, 386, 408, 435, 440, 449, 453, 472, 490, 493, 495, 513, 515, 539, 542, 556, 564, 566, 578]}, "dispersion_cm-1": {"(ζ, 0, 0)": {"ζ = 0": [0, 0, 0, 13, 37, 42, 47, 54, 61, 62, 66, 72, 72, 78, 81, 83, 92, 98, 102, 110, 111, 112, 112, 121, 126, 128, 128, 139, 142, 146, 146, 154, 156, 156, 157, 160, 164, 181, 184, 184, 195, 204, 207, 226, 233, 236, 249, 251, 252, 257, 258, 266, 269, 276, 277, 280, 297, 298, 299, 299, 304, 313, 336, 340, 357, 386, 397, 449, 456, 458, 459, 462, 472, 476, 482, 483, 498, 513, 532, 541, 561, 565, 578, 582], "ζ = 1/4*": [17, 20, 34, 36, 43, 45, 50, 51, 58, 66, 68, 74, 74, 76, 83, 84, 93, 100, 103, 104, 108, 111, 117, 122, 125, 128, 130, 134, 145, 145, 146, 151, 155, 157, 162, 164, 175, 182, 184, 185, 199, 208, 208, 218, 235, 238, 248, 251, 251, 253, 258, 262, 264, 271, 275, 283, 295, 297, 297, 298, 300, 308, 336, 339, 362, 382, 408, 452, 453, 459, 461, 463, 472, 475, 478, 482, 483, 500, 546, 548, 565, 569, 574, 581], "ζ = 1/2": [31, 31, 37, 37, 45, 45, 58, 58, 65, 65, 72, 72, 80, 80, 81, 81, 98, 98, 102, 102, 105, 105, 113, 113, 131, 131, 143, 143, 146, 146, 151, 151, 159, 159, 160, 160, 184, 184, 186, 186, 206, 206, 222, 222, 226, 226, 243, 243, 249, 249, 256, 256, 273, 273, 275, 275, 290, 290, 298, 298, 304, 304, 337, 337, 373, 373, 433, 433, 459, 459, 460, 460, 474, 474, 477, 477, 483, 483, 559, 559, 563, 563, 578, 578]}, "(0, ζ, 0)": {"ζ = 0": [0, 0, 0, 10, 37, 42, 54, 54, 61, 61, 63, 72, 72, 78, 81, 83, 92, 97, 102, 110, 111, 112, 112, 121, 126, 128, 135, 139, 142, 146, 150, 154, 156, 157, 159, 160, 164, 184, 184, 191, 193, 195, 209, 215, 226, 233, 236, 249, 251, 252, 257, 266, 269, 277, 280, 297, 298, 299, 299, 300, 304, 313, 332, 340, 357, 397, 430, 449, 456, 458, 459, 462, 472, 476, 482, 493, 496, 513, 515, 532, 541, 565, 582, 591], "ζ = 1/4*": [-1, 23, 24, 35, 45, 46, 58, 61, 63, 64, 71, 74, 74, 76, 82, 92, 93, 98, 103, 109, 109, 111, 117, 121, 127, 131, 133, 134, 137, 148, 151, 153, 158, 159, 161, 164, 164, 182, 186, 188, 193, 196, 214, 215, 217, 225, 232, 240, 241, 245, 261, 266, 268, 278, 282, 300, 302, 303, 303, 311, 314, 315, 329, 336, 361, 406, 434, 437, 437, 441, 457, 468, 473, 483, 485, 489, 493, 514, 515, 538, 541, 569, 584, 592], "ζ = 1/2": [-8, 31, 36, 43, 48, 49, 50, 53, 61, 67, 67, 74, 76, 81, 95, 100, 102, 106, 107, 109, 110, 119, 121, 123, 128, 129, 134, 137, 140, 144, 146, 147, 162, 163, 164, 165, 175, 180, 182, 187, 190, 193, 200, 214, 223, 224, 225, 228, 234, 238, 259, 264, 266, 276, 290, 298, 301, 305, 316, 319, 324, 325, 328, 330, 365, 419, 421, 424, 425, 450, 454, 456, 466, 478, 491, 494, 495, 514, 515, 540, 542, 572, 586, 593]}, "(0, 0, ζ)": {"ζ = 0": [0, 0, 0, 10, 37, 42, 47, 54, 61, 61, 63, 72, 72, 81, 82, 85, 92, 97, 110, 111, 112, 112, 120, 121, 126, 128, 128, 140, 142, 146, 146, 150, 154, 156, 160, 164, 172, 181, 184, 187, 193, 195, 204, 215, 226, 233, 236, 249, 251, 252, 257, 266, 276, 277, 277, 280, 297, 298, 299, 299, 304, 326, 332, 357, 380, 386, 397, 449, 456, 458, 459, 462, 472, 482, 483, 493, 513, 515, 529, 532, 541, 561, 565, 582], "ζ = 1/4*": [22, 25, 29, 37, 39, 44, 51, 55, 60, 63, 67, 72, 72, 84, 89, 92, 94, 107, 110, 112, 116, 116, 119, 125, 128, 129, 130, 138, 138, 143, 147, 148, 154, 155, 156, 160, 170, 175, 180, 185, 194, 201, 203, 205, 225, 230, 236, 237, 239, 243, 261, 269, 269, 275, 285, 294, 295, 297, 308, 308, 312, 324, 338, 350, 366, 383, 403, 431, 439, 457, 470, 470, 477, 492, 493, 493, 514, 515, 522, 537, 548, 554, 565, 578], "ζ = 1/2": [30, 37, 38, 38, 39, 45, 48, 63, 65, 70, 76, 77, 81, 84, 88, 91, 107, 107, 110, 113, 113, 113, 121, 121, 128, 132, 136, 136, 139, 142, 147, 148, 148, 156, 158, 163, 165, 170, 180, 183, 192, 196, 196, 199, 217, 225, 232, 237, 238, 238, 257, 258, 268, 274, 296, 297, 298, 306, 308, 321, 324, 329, 338, 341, 343, 386, 417, 421, 421, 456, 469, 472, 478, 493, 504, 509, 515, 515, 519, 539, 544, 556, 563, 573]}}, "density_of_states": {"bin_width_cm-1": 40, "percent_of_modes": [3, 12, 13, 12, 9, 9, 8, 6, 5, 2, 3, 6, 5, 3, 4], "percent_imaginary": "<0.1"}, "mean_frequency_cm-1": null, "zero_point_energy_meV_per_atom": null, "vibrational_entropy_J_per_K_mol_atoms": null, "isochoric_heat_capacity_J_per_K_mol_atoms": null}, "structure": {"cell": {"a": 8.142, "b": 7.778, "c": 6.822}, "sites": [["Cs", "2e", 0.25, 0, 0.0219], ["In", "2b", 0, 0.5, 0], ["In", "4h", 0, 0.2302, 0.5], ["F", "2d", 0, 0.5, 0.5], ["F", "2f", 0.25, 0.5, 0.075], ["F", "4i", 0.0286, 0, 0.6737], ["F", "4k", 0.25, 0.2207, 0.4334], ["F", "8l", 0.0445, 0.3023, 0.8032]], "relaxed_in": "r²SCAN", "starting_structure": "a calculated one from the Materials Cloud three-dimensional crystals database, as copied in the data set Massive Atomic Diversity"}, "ground_state": {"method": "r²SCAN", "program": "our DFT code", "energy_above_hull_meV_per_atom": 0, "magnetic_order": "none"}, "notes_on_the_results": {"notes": ["The force constants are from frozen waves at 8 distinct wavevectors, on a superlattice that is at least 13 Å across. One more wave was calculated, where the interpolation was imaginary.", "It isn't settled whether any mode is imaginary. The lowest calculated mode is 8i cm⁻¹ at q = (0, 1/2, 0). That mode's stiffness is within the calculation's noise of zero. It has 53% of its kinetic energy on F and 47% on In, and moves the atoms mostly along a. F moves furthest.", "The sums over the modes don't count as values, since they need every mode to be real, which is in doubt. With every imaginary mode taken as a real one of the same size, the sums over the zone give a mean frequency of 243 cm⁻¹, a zero-point energy of 45.2 meV per atom, and at 298 K an entropy of 29.0 and a heat capacity of 21.6 J/(K·mol of atoms).", "The dispersion's lines are in the reciprocal axes of the conventional cell, and run from Γ up to the wave that doubles the primitive cell. A point with * is interpolated, which is least sure for the lowest branches, and can make a real mode imaginary. At ζ = 0 the longitudinal modes have their shift for that direction. Here the interpolation may well make the lowest modes too soft."]}, "run_times": {"this_property": ["Our DFT code, r²SCAN single point, 2 runs (28 atoms): 22 s (32 k-points) and 30 s (60 k-points) on 4 vCPUs (AMD EPYC).", "Our DFT code, r²SCAN single point, 131 runs: from 6 s (28 atoms, 32 k-points) to 1.8 min (140 atoms, 12 k-points) on 16 vCPUs, summing to 51 min.", "Our DFT code, r²SCAN DFPT permittivity and Born charges with their ground state (28 atoms, 24 k-points, further k-points of its own for the field's response): 23 s on 16 vCPUs (AMD EPYC).", "phonopy, phonon spectrum and thermal properties from given force constants (28 atoms): 6 s on 4 vCPUs (AMD EPYC).", "phonopy, phonon density of states from given force constants (28 atoms): 2 s on 4 vCPUs (AMD EPYC).", "phonopy, phonon dispersion from given force constants (28 atoms): 2 s on 4 vCPUs (AMD EPYC).", "Together these used 14 vCPU-hours."]}}